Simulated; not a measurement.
{"formula": "PdIrSbO6", "space_group": "P-31c", "property": "magnetic ground state among collinear orders", "method": {"name": "r²SCAN", "program": "The DFT code, and the DFT code for spin–orbit coupling, in r²SCAN's locally collinear form", "known_error": "On oxides and halides that come out as metals without a U in our tests, it told rightly whether a magnet has a net moment or is an antiferromagnet in 25 of 44, and gave moments to 32 of 38 that have no magnetic order. Its competing phases and elements may have used any of our builds. Put on one zero, their energies agreed within 0.13 meV per atom in nine of ten, but about one magnetic run in fifty ended in another state."}, "notes": ["The moments are spins alone, and a site's is that within a sphere whose radius is about 0.4 of its atom's shortest bond. That holds only a third to three quarters of a 4d or 5d ion's spin.", "The values with spin–orbit coupling rest on a further run, with no atom moved and the spins started along c. All the others leave it out.", "The polarisation is averaged over about 0.1 eV.", "Without a U, r²SCAN can turn an insulating oxide or halide with moments into a metal.", "The magnetic orders were compared without spin–orbit coupling, which is strong on Ir, and can change which is lowest.", "r²SCAN can give a metal moments that are too large, or that the real one lacks, and can choose the wrong order."], "caution": "Some of these results are doubtful; see the notes after them.", "values": {"magnetic_order": "ferrimagnetic", "kind_of_order_is_decided_in_this_method": true, "net_moment_μB_per_formula_unit": 0.0, "site_moments_μB": {"Pd": 0.96, "Ir": -0.57, "O": -0.04}, "spin_polarisation_at_fermi_level_percent": 100, "whole_band_gap_of_the_insulating_spin_eV": 0.81, "with_spin_orbit": {"sizes_of_spin_moments_μB": {"Pd": 0.97, "Ir": 0.51}, "net_spin_moment_μB_per_formula_unit": 0.18}, "without_it_on_the_same_k_points": {"sizes_of_spin_moments_μB": {"Pd": 0.98, "Ir": 0.59}, "net_spin_moment_μB_per_formula_unit": 0.0}, "list_of_orders": [{"order": "the ground state's order (spins opposed in all of the Ir–Pd pairs at 3.74 Å and none of the Ir–Ir pairs at 5.36 Å)", "energy_meV_per_magnetic_atom": 0}, {"order": "spins opposed in all of the Ir–Pd pairs at 3.74 Å (0.6 μB on only half of the Ir)", "energy_meV_per_magnetic_atom": 22}, {"order": "spins opposed in 2/3 of the Ir–Pd pairs at 3.74 Å and 2/3 of the Ir–Ir pairs at 5.36 Å", "energy_meV_per_magnetic_atom": 50}]}, "structure": {"cell": {"a": 5.204, "c": 8.881}, "sites": [["Pd", "2b", 0, 0, 0], ["Ir", "2c", "1/3", "2/3", 0.25], ["Sb", "2d", "2/3", "1/3", 0.25], ["O", "12i", 0.0051, 0.3593, 0.1306]], "relaxed_in": "r²SCAN", "starting_structure": "a calculated one from the Alexandria database"}, "ground_state": {"method": "r²SCAN", "program": "The DFT code, and the DFT code for spin–orbit coupling, in r²SCAN's locally collinear form", "energy_above_hull_meV_per_atom": 98}, "notes_on_the_results": {"notes": ["By their coarse meshes of k-points, the list's energies can be several meV off.", "Spins are opposed in all of the Ir–Pd pairs at 3.74 Å and in none of the Pd–Pd pairs at 4.44 Å.", "This is the lowest state found from ten collinear starts. The list's distances and energies, per Pd or Ir atom, are from rougher runs with fewer k-points, on the structure relaxed from parallel spins. Some spins of a parallel start turned over by themselves, so there is no relaxed parallel state to compare with. The list leaves out further states, from +52 up.", "It is a half-metal, with its gap in the spin of the negative moments.", "With spin–orbit coupling, Ir's spin density can point many ways within each atom, and r²SCAN has no unique form for that. The run with it takes the locally collinear form, which follows the spin's direction at each point. The gap and Ir's spin can depend strongly on that choice, and on the code. The projected form, which is the DFT code's default and takes only the spin along one axis, tends to give narrower gaps, and the multicollinear form wider ones. None is known to be the most accurate.", "The integral of the spin density's size, whatever its direction, is 2.30 μB per formula unit with the coupling and 2.46 without it."]}}